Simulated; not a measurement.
{"series": "the vacancy at site 69 in a stack of Al₀.₂₅Ga₀.₇₅N on GaN(0001), and in stacks of the same bonding, by the barrier's share of Al", "what_changes": "the barrier's share of Al", "about": "These values are gathered from the members' own records, and the series may have further members that aren't given here. A pair of members is compared in the methods that have both. The methods disagree on it if two put it in opposite orders, each by more than any stated margin, and it's otherwise too close to tell if one is within that margin. Signs are counted likewise. A percentage is null where the mean size is within the margin. Agreement between methods doesn't show that they're right.", "quantities": [{"quantity": "the level +3/+2, in eV over the valence edge that each member names", "methods_and_checks": ["Plane-wave PAW DFT, with waves that fade out about a cutoff of 510 eV and end at 561, the one k-point (¼, ¼, ¼) and 0.01 eV of Gaussian smearing. The meta-GGA r²SCAN and the screened hybrid HSE06 each relaxed all the atoms, at a fixed lattice. Each cell is a periodic stack of 200 to 350 atoms or so, and a charge's images are corrected for in a model of layered dielectrics. Each charge has the lowest form that a search found near that site with the charge kept at the defect. Where a level lies outside the stack's gap, one of its charges is only metastable, and may lie several eV over a form that gives its carrier to the bands. A layer's band edges are calculated apart, in the same functional on a k-mesh, and lined up by the potential at its inner atoms. They are the bulk material's, and lack a thin layer's confinement, though a monolayer's are those of the lone sheet. A crystal's have r²SCAN's shift from spin–orbit coupling, which nothing else has, and a glass's lie in the tails of its bands. Against 10 measured levels of dangling bonds at Si and SiC under SiO₂, HSE06 was 0.58 eV off on average (28% of the gap). That failed our check, as it did no better between like cases than predicting no change. On Si its +1/0 levels were on average 0.31 eV too low (28%), and its 0/−1 levels 0.13 eV too high (12%). On SiC those of a C adatom over a second-layer C, which may not be the measured centre, were 2.01 eV too high (62%). Against 46 measured levels of main-group defects in bulk crystals, placed in the middle of such stacks' channels, HSE06 gave a value for 43, and was 0.13 eV off on average (7% of the gap). That missed our marks, but beat predicting no change between like cases. Against 24 measured levels of transition metals placed likewise, HSE06 was 0.18 eV off on average (13% of the gap). That passed our check. Against 7 measured valence offsets of heterojunctions, HSE06 was 0.12 eV off on average (23% of their size). That missed our marks, but beat predicting no change between like cases. HSE06's isotropic hyperfine couplings were a median of 22% from 9 measured ones. That missed our marks, but beat predicting no change between like cases."], "members": [{"member": "25%: a vacancy of N, 6.2 Å into the GaN from interface 2, the N face, (000-1), of GaN against Al₀.₂₅Ga₀.₇₅N (at N69, which was bonded to four Ga), from the valence edge of GaN", "note": "In HSE06 these two charges are never the lowest together.", "HSE06": 0.52, "HISS": 0.92, "TASK": 0.06, "r²SCAN": -0.07}, {"member": "50%: a vacancy of N, 6.2 Å into the GaN from interface 2, the N face, (000-1), of GaN against Al₀.₅Ga₀.₅N (at N69, which was bonded to four Ga), from the valence edge of GaN", "note": "In HSE06 these two charges are never the lowest together.", "HSE06": 0.5, "HISS": 0.9, "TASK": 0.03, "r²SCAN": -0.09}], "agreement": {"margin": 0.05, "HISS against HSE06": {"on_each_member's_sign": {"agree": 2, "disagree": 0}, "on_each_pair's_order": {"agree": 0, "disagree": 0, "too_close_to_tell": 1}, "mean_difference": 0.4, "mean_absolute_difference_as_percent_of_the_mean_size": 78.4, "mean_absolute_difference_in_changes_between_members_as_percent_of_their_mean_size": null}, "TASK against HSE06": {"on_each_member's_sign": {"agree": 1, "disagree": 0, "too_close_to_tell": 1}, "on_each_pair's_order": {"agree": 0, "disagree": 0, "too_close_to_tell": 1}, "mean_difference": -0.465, "mean_absolute_difference_as_percent_of_the_mean_size": 91.2, "mean_absolute_difference_in_changes_between_members_as_percent_of_their_mean_size": null}, "r²SCAN against HSE06": {"on_each_member's_sign": {"agree": 0, "disagree": 2}, "on_each_pair's_order": {"agree": 0, "disagree": 0, "too_close_to_tell": 1}, "mean_difference": -0.59, "mean_absolute_difference_as_percent_of_the_mean_size": 115.7, "mean_absolute_difference_in_changes_between_members_as_percent_of_their_mean_size": null}}}, {"quantity": "the level +3/+1, in eV over the valence edge that each member names", "methods_and_checks": ["Plane-wave PAW DFT, with waves that fade out about a cutoff of 510 eV and end at 561, the one k-point (¼, ¼, ¼) and 0.01 eV of Gaussian smearing. The meta-GGA r²SCAN and the screened hybrid HSE06 each relaxed all the atoms, at a fixed lattice. Each cell is a periodic stack of 200 to 350 atoms or so, and a charge's images are corrected for in a model of layered dielectrics. Each charge has the lowest form that a search found near that site with the charge kept at the defect. Where a level lies outside the stack's gap, one of its charges is only metastable, and may lie several eV over a form that gives its carrier to the bands. A layer's band edges are calculated apart, in the same functional on a k-mesh, and lined up by the potential at its inner atoms. They are the bulk material's, and lack a thin layer's confinement, though a monolayer's are those of the lone sheet. A crystal's have r²SCAN's shift from spin–orbit coupling, which nothing else has, and a glass's lie in the tails of its bands. Against 10 measured levels of dangling bonds at Si and SiC under SiO₂, HSE06 was 0.58 eV off on average (28% of the gap). That failed our check, as it did no better between like cases than predicting no change. On Si its +1/0 levels were on average 0.31 eV too low (28%), and its 0/−1 levels 0.13 eV too high (12%). On SiC those of a C adatom over a second-layer C, which may not be the measured centre, were 2.01 eV too high (62%). Against 46 measured levels of main-group defects in bulk crystals, placed in the middle of such stacks' channels, HSE06 gave a value for 43, and was 0.13 eV off on average (7% of the gap). That missed our marks, but beat predicting no change between like cases. Against 24 measured levels of transition metals placed likewise, HSE06 was 0.18 eV off on average (13% of the gap). That passed our check. Against 7 measured valence offsets of heterojunctions, HSE06 was 0.12 eV off on average (23% of their size). That missed our marks, but beat predicting no change between like cases. HSE06's isotropic hyperfine couplings were a median of 22% from 9 measured ones. That missed our marks, but beat predicting no change between like cases."], "members": [{"member": "25%: a vacancy of N, 6.2 Å into the GaN from interface 2, the N face, (000-1), of GaN against Al₀.₂₅Ga₀.₇₅N (at N69, which was bonded to four Ga), from the valence edge of GaN", "HSE06": 0.47, "HISS": 0.89, "TASK": -0.03, "r²SCAN": -0.09}, {"member": "50%: a vacancy of N, 6.2 Å into the GaN from interface 2, the N face, (000-1), of GaN against Al₀.₅Ga₀.₅N (at N69, which was bonded to four Ga), from the valence edge of GaN", "HSE06": 0.45, "HISS": 0.87, "TASK": -0.05, "r²SCAN": -0.11}], "agreement": {"margin": 0.05, "HISS against HSE06": {"on_each_member's_sign": {"agree": 2, "disagree": 0}, "on_each_pair's_order": {"agree": 0, "disagree": 0, "too_close_to_tell": 1}, "mean_difference": 0.42, "mean_absolute_difference_as_percent_of_the_mean_size": 91.3, "mean_absolute_difference_in_changes_between_members_as_percent_of_their_mean_size": null}, "TASK against HSE06": {"on_each_member's_sign": {"agree": 0, "disagree": 0, "too_close_to_tell": 2}, "on_each_pair's_order": {"agree": 0, "disagree": 0, "too_close_to_tell": 1}, "mean_difference": -0.5, "mean_absolute_difference_as_percent_of_the_mean_size": 108.7, "mean_absolute_difference_in_changes_between_members_as_percent_of_their_mean_size": null}, "r²SCAN against HSE06": {"on_each_member's_sign": {"agree": 0, "disagree": 2}, "on_each_pair's_order": {"agree": 0, "disagree": 0, "too_close_to_tell": 1}, "mean_difference": -0.56, "mean_absolute_difference_as_percent_of_the_mean_size": 121.7, "mean_absolute_difference_in_changes_between_members_as_percent_of_their_mean_size": null}}}, {"quantity": "the level +2/+1, in eV over the valence edge that each member names", "methods_and_checks": ["Plane-wave PAW DFT, with waves that fade out about a cutoff of 510 eV and end at 561, the one k-point (¼, ¼, ¼) and 0.01 eV of Gaussian smearing. The meta-GGA r²SCAN and the screened hybrid HSE06 each relaxed all the atoms, at a fixed lattice. Each cell is a periodic stack of 200 to 350 atoms or so, and a charge's images are corrected for in a model of layered dielectrics. Each charge has the lowest form that a search found near that site with the charge kept at the defect. Where a level lies outside the stack's gap, one of its charges is only metastable, and may lie several eV over a form that gives its carrier to the bands. A layer's band edges are calculated apart, in the same functional on a k-mesh, and lined up by the potential at its inner atoms. They are the bulk material's, and lack a thin layer's confinement, though a monolayer's are those of the lone sheet. A crystal's have r²SCAN's shift from spin–orbit coupling, which nothing else has, and a glass's lie in the tails of its bands. Against 10 measured levels of dangling bonds at Si and SiC under SiO₂, HSE06 was 0.58 eV off on average (28% of the gap). That failed our check, as it did no better between like cases than predicting no change. On Si its +1/0 levels were on average 0.31 eV too low (28%), and its 0/−1 levels 0.13 eV too high (12%). On SiC those of a C adatom over a second-layer C, which may not be the measured centre, were 2.01 eV too high (62%). Against 46 measured levels of main-group defects in bulk crystals, placed in the middle of such stacks' channels, HSE06 gave a value for 43, and was 0.13 eV off on average (7% of the gap). That missed our marks, but beat predicting no change between like cases. Against 24 measured levels of transition metals placed likewise, HSE06 was 0.18 eV off on average (13% of the gap). That passed our check. Against 7 measured valence offsets of heterojunctions, HSE06 was 0.12 eV off on average (23% of their size). That missed our marks, but beat predicting no change between like cases. HSE06's isotropic hyperfine couplings were a median of 22% from 9 measured ones. That missed our marks, but beat predicting no change between like cases."], "members": [{"member": "25%: a vacancy of N, 6.2 Å into the GaN from interface 2, the N face, (000-1), of GaN against Al₀.₂₅Ga₀.₇₅N (at N69, which was bonded to four Ga), from the valence edge of GaN", "note": "In HSE06 these two charges are never the lowest together.", "HSE06": 0.42, "HISS": 0.86, "TASK": -0.12, "r²SCAN": -0.11}, {"member": "50%: a vacancy of N, 6.2 Å into the GaN from interface 2, the N face, (000-1), of GaN against Al₀.₅Ga₀.₅N (at N69, which was bonded to four Ga), from the valence edge of GaN", "note": "In HSE06 these two charges are never the lowest together.", "HSE06": 0.41, "HISS": 0.85, "TASK": -0.13, "r²SCAN": -0.12}], "agreement": {"margin": 0.05, "HISS against HSE06": {"on_each_member's_sign": {"agree": 2, "disagree": 0}, "on_each_pair's_order": {"agree": 0, "disagree": 0, "too_close_to_tell": 1}, "mean_difference": 0.44, "mean_absolute_difference_as_percent_of_the_mean_size": 106.0, "mean_absolute_difference_in_changes_between_members_as_percent_of_their_mean_size": null}, "TASK against HSE06": {"on_each_member's_sign": {"agree": 0, "disagree": 2}, "on_each_pair's_order": {"agree": 0, "disagree": 0, "too_close_to_tell": 1}, "mean_difference": -0.54, "mean_absolute_difference_as_percent_of_the_mean_size": 130.1, "mean_absolute_difference_in_changes_between_members_as_percent_of_their_mean_size": null}, "r²SCAN against HSE06": {"on_each_member's_sign": {"agree": 0, "disagree": 2}, "on_each_pair's_order": {"agree": 0, "disagree": 0, "too_close_to_tell": 1}, "mean_difference": -0.53, "mean_absolute_difference_as_percent_of_the_mean_size": 127.7, "mean_absolute_difference_in_changes_between_members_as_percent_of_their_mean_size": null}}}, {"quantity": "the level +1/0, in eV over the valence edge that each member names", "methods_and_checks": ["Plane-wave PAW DFT, with waves that fade out about a cutoff of 510 eV and end at 561, the one k-point (¼, ¼, ¼) and 0.01 eV of Gaussian smearing. The meta-GGA r²SCAN and the screened hybrid HSE06 each relaxed all the atoms, at a fixed lattice. Each cell is a periodic stack of 200 to 350 atoms or so, and a charge's images are corrected for in a model of layered dielectrics. Each charge has the lowest form that a search found near that site with the charge kept at the defect. Where a level lies outside the stack's gap, one of its charges is only metastable, and may lie several eV over a form that gives its carrier to the bands. A layer's band edges are calculated apart, in the same functional on a k-mesh, and lined up by the potential at its inner atoms. They are the bulk material's, and lack a thin layer's confinement, though a monolayer's are those of the lone sheet. A crystal's have r²SCAN's shift from spin–orbit coupling, which nothing else has, and a glass's lie in the tails of its bands. Against 10 measured levels of dangling bonds at Si and SiC under SiO₂, HSE06 was 0.58 eV off on average (28% of the gap). That failed our check, as it did no better between like cases than predicting no change. On Si its +1/0 levels were on average 0.31 eV too low (28%), and its 0/−1 levels 0.13 eV too high (12%). On SiC those of a C adatom over a second-layer C, which may not be the measured centre, were 2.01 eV too high (62%). Against 46 measured levels of main-group defects in bulk crystals, placed in the middle of such stacks' channels, HSE06 gave a value for 43, and was 0.13 eV off on average (7% of the gap). That missed our marks, but beat predicting no change between like cases. Against 24 measured levels of transition metals placed likewise, HSE06 was 0.18 eV off on average (13% of the gap). That passed our check. Against 7 measured valence offsets of heterojunctions, HSE06 was 0.12 eV off on average (23% of their size). That missed our marks, but beat predicting no change between like cases. HSE06's isotropic hyperfine couplings were a median of 22% from 9 measured ones. That missed our marks, but beat predicting no change between like cases."], "members": [{"member": "25%: a vacancy of N, 6.2 Å into the GaN from interface 2, the N face, (000-1), of GaN against Al₀.₂₅Ga₀.₇₅N (at N69, which was bonded to four Ga), from the valence edge of GaN", "HSE06": 3.12, "HISS": 3.62, "TASK": 2.69, "r²SCAN": 2.45}, {"member": "50%: a vacancy of N, 6.2 Å into the GaN from interface 2, the N face, (000-1), of GaN against Al₀.₅Ga₀.₅N (at N69, which was bonded to four Ga), from the valence edge of GaN", "HSE06": 3.12, "HISS": 3.62, "TASK": 2.7, "r²SCAN": 2.45}], "agreement": {"margin": 0.05, "HISS against HSE06": {"on_each_member's_sign": {"agree": 2, "disagree": 0}, "on_each_pair's_order": {"agree": 0, "disagree": 0, "too_close_to_tell": 1}, "mean_difference": 0.5, "mean_absolute_difference_as_percent_of_the_mean_size": 16.0, "mean_absolute_difference_in_changes_between_members_as_percent_of_their_mean_size": null}, "TASK against HSE06": {"on_each_member's_sign": {"agree": 2, "disagree": 0}, "on_each_pair's_order": {"agree": 0, "disagree": 0, "too_close_to_tell": 1}, "mean_difference": -0.425, "mean_absolute_difference_as_percent_of_the_mean_size": 13.6, "mean_absolute_difference_in_changes_between_members_as_percent_of_their_mean_size": null}, "r²SCAN against HSE06": {"on_each_member's_sign": {"agree": 2, "disagree": 0}, "on_each_pair's_order": {"agree": 0, "disagree": 0, "too_close_to_tell": 1}, "mean_difference": -0.67, "mean_absolute_difference_as_percent_of_the_mean_size": 21.5, "mean_absolute_difference_in_changes_between_members_as_percent_of_their_mean_size": null}}}, {"quantity": "the level 0/−1, in eV over the valence edge that each member names", "methods_and_checks": ["Plane-wave PAW DFT, with waves that fade out about a cutoff of 510 eV and end at 561, the one k-point (¼, ¼, ¼) and 0.01 eV of Gaussian smearing. The meta-GGA r²SCAN and the screened hybrid HSE06 each relaxed all the atoms, at a fixed lattice. Each cell is a periodic stack of 200 to 350 atoms or so, and a charge's images are corrected for in a model of layered dielectrics. Each charge has the lowest form that a search found near that site with the charge kept at the defect. Where a level lies outside the stack's gap, one of its charges is only metastable, and may lie several eV over a form that gives its carrier to the bands. A layer's band edges are calculated apart, in the same functional on a k-mesh, and lined up by the potential at its inner atoms. They are the bulk material's, and lack a thin layer's confinement, though a monolayer's are those of the lone sheet. A crystal's have r²SCAN's shift from spin–orbit coupling, which nothing else has, and a glass's lie in the tails of its bands. Against 10 measured levels of dangling bonds at Si and SiC under SiO₂, HSE06 was 0.58 eV off on average (28% of the gap). That failed our check, as it did no better between like cases than predicting no change. On Si its +1/0 levels were on average 0.31 eV too low (28%), and its 0/−1 levels 0.13 eV too high (12%). On SiC those of a C adatom over a second-layer C, which may not be the measured centre, were 2.01 eV too high (62%). Against 46 measured levels of main-group defects in bulk crystals, placed in the middle of such stacks' channels, HSE06 gave a value for 43, and was 0.13 eV off on average (7% of the gap). That missed our marks, but beat predicting no change between like cases. Against 24 measured levels of transition metals placed likewise, HSE06 was 0.18 eV off on average (13% of the gap). That passed our check. Against 7 measured valence offsets of heterojunctions, HSE06 was 0.12 eV off on average (23% of their size). That missed our marks, but beat predicting no change between like cases. HSE06's isotropic hyperfine couplings were a median of 22% from 9 measured ones. That missed our marks, but beat predicting no change between like cases."], "members": [{"member": "25%: a vacancy of N, 6.2 Å into the GaN from interface 2, the N face, (000-1), of GaN against Al₀.₂₅Ga₀.₇₅N (at N69, which was bonded to four Ga), from the valence edge of GaN", "HSE06": 3.18, "HISS": 3.67, "TASK": 2.73, "r²SCAN": 2.6}, {"member": "50%: a vacancy of N, 6.2 Å into the GaN from interface 2, the N face, (000-1), of GaN against Al₀.₅Ga₀.₅N (at N69, which was bonded to four Ga), from the valence edge of GaN", "HSE06": 3.18, "HISS": 3.68, "TASK": 2.73, "r²SCAN": 2.6}], "agreement": {"margin": 0.05, "HISS against HSE06": {"on_each_member's_sign": {"agree": 2, "disagree": 0}, "on_each_pair's_order": {"agree": 0, "disagree": 0, "too_close_to_tell": 1}, "mean_difference": 0.495, "mean_absolute_difference_as_percent_of_the_mean_size": 15.6, "mean_absolute_difference_in_changes_between_members_as_percent_of_their_mean_size": null}, "TASK against HSE06": {"on_each_member's_sign": {"agree": 2, "disagree": 0}, "on_each_pair's_order": {"agree": 0, "disagree": 0, "too_close_to_tell": 1}, "mean_difference": -0.45, "mean_absolute_difference_as_percent_of_the_mean_size": 14.2, "mean_absolute_difference_in_changes_between_members_as_percent_of_their_mean_size": null}, "r²SCAN against HSE06": {"on_each_member's_sign": {"agree": 2, "disagree": 0}, "on_each_pair's_order": {"agree": 0, "disagree": 0, "too_close_to_tell": 1}, "mean_difference": -0.58, "mean_absolute_difference_as_percent_of_the_mean_size": 18.2, "mean_absolute_difference_in_changes_between_members_as_percent_of_their_mean_size": null}}}, {"quantity": "the formation energy of charge +3, in eV, with atoms exchanged with their elements and the Fermi level at the valence edge that each member names", "methods_and_checks": ["Plane-wave PAW DFT, with waves that fade out about a cutoff of 510 eV and end at 561, the one k-point (¼, ¼, ¼) and 0.01 eV of Gaussian smearing. The meta-GGA r²SCAN and the screened hybrid HSE06 each relaxed all the atoms, at a fixed lattice. Each cell is a periodic stack of 200 to 350 atoms or so, and a charge's images are corrected for in a model of layered dielectrics. Each charge has the lowest form that a search found near that site with the charge kept at the defect. Where a level lies outside the stack's gap, one of its charges is only metastable, and may lie several eV over a form that gives its carrier to the bands. A layer's band edges are calculated apart, in the same functional on a k-mesh, and lined up by the potential at its inner atoms. They are the bulk material's, and lack a thin layer's confinement, though a monolayer's are those of the lone sheet. A crystal's have r²SCAN's shift from spin–orbit coupling, which nothing else has, and a glass's lie in the tails of its bands. Against 10 measured levels of dangling bonds at Si and SiC under SiO₂, HSE06 was 0.58 eV off on average (28% of the gap). That failed our check, as it did no better between like cases than predicting no change. On Si its +1/0 levels were on average 0.31 eV too low (28%), and its 0/−1 levels 0.13 eV too high (12%). On SiC those of a C adatom over a second-layer C, which may not be the measured centre, were 2.01 eV too high (62%). Against 46 measured levels of main-group defects in bulk crystals, placed in the middle of such stacks' channels, HSE06 gave a value for 43, and was 0.13 eV off on average (7% of the gap). That missed our marks, but beat predicting no change between like cases. Against 24 measured levels of transition metals placed likewise, HSE06 was 0.18 eV off on average (13% of the gap). That passed our check. Against 7 measured valence offsets of heterojunctions, HSE06 was 0.12 eV off on average (23% of their size). That missed our marks, but beat predicting no change between like cases. HSE06's isotropic hyperfine couplings were a median of 22% from 9 measured ones. That missed our marks, but beat predicting no change between like cases."], "members": [{"member": "25%: a vacancy of N, 6.2 Å into the GaN from interface 2, the N face, (000-1), of GaN against Al₀.₂₅Ga₀.₇₅N (at N69, which was bonded to four Ga), from the valence edge of GaN", "HSE06": 0.14, "HISS": -0.68, "r²SCAN": 2.0}, {"member": "50%: a vacancy of N, 6.2 Å into the GaN from interface 2, the N face, (000-1), of GaN against Al₀.₅Ga₀.₅N (at N69, which was bonded to four Ga), from the valence edge of GaN", "HSE06": 0.17, "HISS": -0.66, "r²SCAN": 2.04}], "agreement": {"margin": 0.05, "all methods": {"on_each_member's_sign": {"agree": 0, "disagree": 2}, "on_each_pair's_order": {"agree": 0, "disagree": 0, "too_close_to_tell": 1}}, "HISS against HSE06": {"on_each_member's_sign": {"agree": 0, "disagree": 2}, "on_each_pair's_order": {"agree": 0, "disagree": 0, "too_close_to_tell": 1}, "mean_difference": -0.825, "mean_absolute_difference_as_percent_of_the_mean_size": 532.3, "mean_absolute_difference_in_changes_between_members_as_percent_of_their_mean_size": null}, "r²SCAN against HSE06": {"on_each_member's_sign": {"agree": 2, "disagree": 0}, "on_each_pair's_order": {"agree": 0, "disagree": 0, "too_close_to_tell": 1}, "mean_difference": 1.86, "mean_absolute_difference_as_percent_of_the_mean_size": 1203.2, "mean_absolute_difference_in_changes_between_members_as_percent_of_their_mean_size": null}}}, {"quantity": "the formation energy of charge +2, in eV, with atoms exchanged with their elements and the Fermi level at the valence edge that each member names", "methods_and_checks": ["Plane-wave PAW DFT, with waves that fade out about a cutoff of 510 eV and end at 561, the one k-point (¼, ¼, ¼) and 0.01 eV of Gaussian smearing. The meta-GGA r²SCAN and the screened hybrid HSE06 each relaxed all the atoms, at a fixed lattice. Each cell is a periodic stack of 200 to 350 atoms or so, and a charge's images are corrected for in a model of layered dielectrics. Each charge has the lowest form that a search found near that site with the charge kept at the defect. Where a level lies outside the stack's gap, one of its charges is only metastable, and may lie several eV over a form that gives its carrier to the bands. A layer's band edges are calculated apart, in the same functional on a k-mesh, and lined up by the potential at its inner atoms. They are the bulk material's, and lack a thin layer's confinement, though a monolayer's are those of the lone sheet. A crystal's have r²SCAN's shift from spin–orbit coupling, which nothing else has, and a glass's lie in the tails of its bands. Against 10 measured levels of dangling bonds at Si and SiC under SiO₂, HSE06 was 0.58 eV off on average (28% of the gap). That failed our check, as it did no better between like cases than predicting no change. On Si its +1/0 levels were on average 0.31 eV too low (28%), and its 0/−1 levels 0.13 eV too high (12%). On SiC those of a C adatom over a second-layer C, which may not be the measured centre, were 2.01 eV too high (62%). Against 46 measured levels of main-group defects in bulk crystals, placed in the middle of such stacks' channels, HSE06 gave a value for 43, and was 0.13 eV off on average (7% of the gap). That missed our marks, but beat predicting no change between like cases. Against 24 measured levels of transition metals placed likewise, HSE06 was 0.18 eV off on average (13% of the gap). That passed our check. Against 7 measured valence offsets of heterojunctions, HSE06 was 0.12 eV off on average (23% of their size). That missed our marks, but beat predicting no change between like cases. HSE06's isotropic hyperfine couplings were a median of 22% from 9 measured ones. That missed our marks, but beat predicting no change between like cases."], "members": [{"member": "25%: a vacancy of N, 6.2 Å into the GaN from interface 2, the N face, (000-1), of GaN against Al₀.₂₅Ga₀.₇₅N (at N69, which was bonded to four Ga), from the valence edge of GaN", "HSE06": 0.66, "HISS": 0.24, "r²SCAN": 1.94}, {"member": "50%: a vacancy of N, 6.2 Å into the GaN from interface 2, the N face, (000-1), of GaN against Al₀.₅Ga₀.₅N (at N69, which was bonded to four Ga), from the valence edge of GaN", "HSE06": 0.67, "HISS": 0.25, "r²SCAN": 1.95}], "agreement": {"margin": 0.05, "all methods": {"on_each_member's_sign": {"agree": 2, "disagree": 0}, "on_each_pair's_order": {"agree": 0, "disagree": 0, "too_close_to_tell": 1}}, "HISS against HSE06": {"on_each_member's_sign": {"agree": 2, "disagree": 0}, "on_each_pair's_order": {"agree": 0, "disagree": 0, "too_close_to_tell": 1}, "mean_difference": -0.42, "mean_absolute_difference_as_percent_of_the_mean_size": 63.2, "mean_absolute_difference_in_changes_between_members_as_percent_of_their_mean_size": null}, "r²SCAN against HSE06": {"on_each_member's_sign": {"agree": 2, "disagree": 0}, "on_each_pair's_order": {"agree": 0, "disagree": 0, "too_close_to_tell": 1}, "mean_difference": 1.28, "mean_absolute_difference_as_percent_of_the_mean_size": 192.5, "mean_absolute_difference_in_changes_between_members_as_percent_of_their_mean_size": null}}}, {"quantity": "the formation energy of charge +1, in eV, with atoms exchanged with their elements and the Fermi level at the valence edge that each member names", "methods_and_checks": ["Plane-wave PAW DFT, with waves that fade out about a cutoff of 510 eV and end at 561, the one k-point (¼, ¼, ¼) and 0.01 eV of Gaussian smearing. The meta-GGA r²SCAN and the screened hybrid HSE06 each relaxed all the atoms, at a fixed lattice. Each cell is a periodic stack of 200 to 350 atoms or so, and a charge's images are corrected for in a model of layered dielectrics. Each charge has the lowest form that a search found near that site with the charge kept at the defect. Where a level lies outside the stack's gap, one of its charges is only metastable, and may lie several eV over a form that gives its carrier to the bands. A layer's band edges are calculated apart, in the same functional on a k-mesh, and lined up by the potential at its inner atoms. They are the bulk material's, and lack a thin layer's confinement, though a monolayer's are those of the lone sheet. A crystal's have r²SCAN's shift from spin–orbit coupling, which nothing else has, and a glass's lie in the tails of its bands. Against 10 measured levels of dangling bonds at Si and SiC under SiO₂, HSE06 was 0.58 eV off on average (28% of the gap). That failed our check, as it did no better between like cases than predicting no change. On Si its +1/0 levels were on average 0.31 eV too low (28%), and its 0/−1 levels 0.13 eV too high (12%). On SiC those of a C adatom over a second-layer C, which may not be the measured centre, were 2.01 eV too high (62%). Against 46 measured levels of main-group defects in bulk crystals, placed in the middle of such stacks' channels, HSE06 gave a value for 43, and was 0.13 eV off on average (7% of the gap). That missed our marks, but beat predicting no change between like cases. Against 24 measured levels of transition metals placed likewise, HSE06 was 0.18 eV off on average (13% of the gap). That passed our check. Against 7 measured valence offsets of heterojunctions, HSE06 was 0.12 eV off on average (23% of their size). That missed our marks, but beat predicting no change between like cases. HSE06's isotropic hyperfine couplings were a median of 22% from 9 measured ones. That missed our marks, but beat predicting no change between like cases."], "members": [{"member": "25%: a vacancy of N, 6.2 Å into the GaN from interface 2, the N face, (000-1), of GaN against Al₀.₂₅Ga₀.₇₅N (at N69, which was bonded to four Ga), from the valence edge of GaN", "HSE06": 1.08, "HISS": 1.1, "r²SCAN": 1.83}, {"member": "50%: a vacancy of N, 6.2 Å into the GaN from interface 2, the N face, (000-1), of GaN against Al₀.₅Ga₀.₅N (at N69, which was bonded to four Ga), from the valence edge of GaN", "HSE06": 1.07, "HISS": 1.09, "r²SCAN": 1.83}], "agreement": {"margin": 0.05, "all methods": {"on_each_member's_sign": {"agree": 2, "disagree": 0}, "on_each_pair's_order": {"agree": 0, "disagree": 0, "too_close_to_tell": 1}}, "HISS against HSE06": {"on_each_member's_sign": {"agree": 2, "disagree": 0}, "on_each_pair's_order": {"agree": 0, "disagree": 0, "too_close_to_tell": 1}, "mean_difference": 0.02, "mean_absolute_difference_as_percent_of_the_mean_size": 1.9, "mean_absolute_difference_in_changes_between_members_as_percent_of_their_mean_size": null}, "r²SCAN against HSE06": {"on_each_member's_sign": {"agree": 2, "disagree": 0}, "on_each_pair's_order": {"agree": 0, "disagree": 0, "too_close_to_tell": 1}, "mean_difference": 0.755, "mean_absolute_difference_as_percent_of_the_mean_size": 70.2, "mean_absolute_difference_in_changes_between_members_as_percent_of_their_mean_size": null}}}, {"quantity": "the formation energy of charge 0, in eV, with atoms exchanged with their elements", "methods_and_checks": ["Plane-wave PAW DFT, with waves that fade out about a cutoff of 510 eV and end at 561, the one k-point (¼, ¼, ¼) and 0.01 eV of Gaussian smearing. The meta-GGA r²SCAN and the screened hybrid HSE06 each relaxed all the atoms, at a fixed lattice. Each cell is a periodic stack of 200 to 350 atoms or so, and a charge's images are corrected for in a model of layered dielectrics. Each charge has the lowest form that a search found near that site with the charge kept at the defect. Where a level lies outside the stack's gap, one of its charges is only metastable, and may lie several eV over a form that gives its carrier to the bands. A layer's band edges are calculated apart, in the same functional on a k-mesh, and lined up by the potential at its inner atoms. They are the bulk material's, and lack a thin layer's confinement, though a monolayer's are those of the lone sheet. A crystal's have r²SCAN's shift from spin–orbit coupling, which nothing else has, and a glass's lie in the tails of its bands. Against 10 measured levels of dangling bonds at Si and SiC under SiO₂, HSE06 was 0.58 eV off on average (28% of the gap). That failed our check, as it did no better between like cases than predicting no change. On Si its +1/0 levels were on average 0.31 eV too low (28%), and its 0/−1 levels 0.13 eV too high (12%). On SiC those of a C adatom over a second-layer C, which may not be the measured centre, were 2.01 eV too high (62%). Against 46 measured levels of main-group defects in bulk crystals, placed in the middle of such stacks' channels, HSE06 gave a value for 43, and was 0.13 eV off on average (7% of the gap). That missed our marks, but beat predicting no change between like cases. Against 24 measured levels of transition metals placed likewise, HSE06 was 0.18 eV off on average (13% of the gap). That passed our check. Against 7 measured valence offsets of heterojunctions, HSE06 was 0.12 eV off on average (23% of their size). That missed our marks, but beat predicting no change between like cases. HSE06's isotropic hyperfine couplings were a median of 22% from 9 measured ones. That missed our marks, but beat predicting no change between like cases."], "members": [{"member": "25%: a vacancy of N, 6.2 Å into the GaN from interface 2, the N face, (000-1), of GaN against Al₀.₂₅Ga₀.₇₅N (at N69, which was bonded to four Ga), from the valence edge of GaN", "HSE06": 4.19, "HISS": 4.72, "r²SCAN": 4.27}, {"member": "50%: a vacancy of N, 6.2 Å into the GaN from interface 2, the N face, (000-1), of GaN against Al₀.₅Ga₀.₅N (at N69, which was bonded to four Ga), from the valence edge of GaN", "HSE06": 4.19, "HISS": 4.72, "r²SCAN": 4.27}], "agreement": {"margin": 0.05, "all methods": {"on_each_member's_sign": {"agree": 2, "disagree": 0}, "on_each_pair's_order": {"agree": 0, "disagree": 0, "too_close_to_tell": 1}}, "HISS against HSE06": {"on_each_member's_sign": {"agree": 2, "disagree": 0}, "on_each_pair's_order": {"agree": 0, "disagree": 0, "too_close_to_tell": 1}, "mean_difference": 0.53, "mean_absolute_difference_as_percent_of_the_mean_size": 12.6, "mean_absolute_difference_in_changes_between_members_as_percent_of_their_mean_size": null}, "r²SCAN against HSE06": {"on_each_member's_sign": {"agree": 2, "disagree": 0}, "on_each_pair's_order": {"agree": 0, "disagree": 0, "too_close_to_tell": 1}, "mean_difference": 0.08, "mean_absolute_difference_as_percent_of_the_mean_size": 1.9, "mean_absolute_difference_in_changes_between_members_as_percent_of_their_mean_size": null}}}, {"quantity": "the formation energy of charge −1, in eV, with atoms exchanged with their elements and the Fermi level at the valence edge that each member names", "methods_and_checks": ["Plane-wave PAW DFT, with waves that fade out about a cutoff of 510 eV and end at 561, the one k-point (¼, ¼, ¼) and 0.01 eV of Gaussian smearing. The meta-GGA r²SCAN and the screened hybrid HSE06 each relaxed all the atoms, at a fixed lattice. Each cell is a periodic stack of 200 to 350 atoms or so, and a charge's images are corrected for in a model of layered dielectrics. Each charge has the lowest form that a search found near that site with the charge kept at the defect. Where a level lies outside the stack's gap, one of its charges is only metastable, and may lie several eV over a form that gives its carrier to the bands. A layer's band edges are calculated apart, in the same functional on a k-mesh, and lined up by the potential at its inner atoms. They are the bulk material's, and lack a thin layer's confinement, though a monolayer's are those of the lone sheet. A crystal's have r²SCAN's shift from spin–orbit coupling, which nothing else has, and a glass's lie in the tails of its bands. Against 10 measured levels of dangling bonds at Si and SiC under SiO₂, HSE06 was 0.58 eV off on average (28% of the gap). That failed our check, as it did no better between like cases than predicting no change. On Si its +1/0 levels were on average 0.31 eV too low (28%), and its 0/−1 levels 0.13 eV too high (12%). On SiC those of a C adatom over a second-layer C, which may not be the measured centre, were 2.01 eV too high (62%). Against 46 measured levels of main-group defects in bulk crystals, placed in the middle of such stacks' channels, HSE06 gave a value for 43, and was 0.13 eV off on average (7% of the gap). That missed our marks, but beat predicting no change between like cases. Against 24 measured levels of transition metals placed likewise, HSE06 was 0.18 eV off on average (13% of the gap). That passed our check. Against 7 measured valence offsets of heterojunctions, HSE06 was 0.12 eV off on average (23% of their size). That missed our marks, but beat predicting no change between like cases. HSE06's isotropic hyperfine couplings were a median of 22% from 9 measured ones. That missed our marks, but beat predicting no change between like cases."], "members": [{"member": "25%: a vacancy of N, 6.2 Å into the GaN from interface 2, the N face, (000-1), of GaN against Al₀.₂₅Ga₀.₇₅N (at N69, which was bonded to four Ga), from the valence edge of GaN", "HSE06": 7.37, "HISS": 8.39, "r²SCAN": 6.87}, {"member": "50%: a vacancy of N, 6.2 Å into the GaN from interface 2, the N face, (000-1), of GaN against Al₀.₅Ga₀.₅N (at N69, which was bonded to four Ga), from the valence edge of GaN", "HSE06": 7.37, "HISS": 8.39, "r²SCAN": 6.87}], "agreement": {"margin": 0.05, "all methods": {"on_each_member's_sign": {"agree": 2, "disagree": 0}, "on_each_pair's_order": {"agree": 0, "disagree": 0, "too_close_to_tell": 1}}, "HISS against HSE06": {"on_each_member's_sign": {"agree": 2, "disagree": 0}, "on_each_pair's_order": {"agree": 0, "disagree": 0, "too_close_to_tell": 1}, "mean_difference": 1.02, "mean_absolute_difference_as_percent_of_the_mean_size": 13.8, "mean_absolute_difference_in_changes_between_members_as_percent_of_their_mean_size": null}, "r²SCAN against HSE06": {"on_each_member's_sign": {"agree": 2, "disagree": 0}, "on_each_pair's_order": {"agree": 0, "disagree": 0, "too_close_to_tell": 1}, "mean_difference": -0.5, "mean_absolute_difference_as_percent_of_the_mean_size": 6.8, "mean_absolute_difference_in_changes_between_members_as_percent_of_their_mean_size": null}}}]}